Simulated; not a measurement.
{"series": "Capture at the (+2/+1) level of defects on a site of Al in wurtzite AlN", "what_changes": "the atom that is put in", "about": "These values are gathered from the members' own records, and the series may have further members that aren't given here. A pair of members is compared in the methods that have both. The methods disagree on it if two put it in opposite orders, each by more than any stated margin, and it's otherwise too close to tell if one is within that margin. Signs are counted likewise. A percentage is null where the mean size is within the margin. Agreement between methods doesn't show that they're right.", "quantities": [{"quantity": "the level above the valence band, in eV", "methods_and_checks": ["DFT, in supercells of 120 to 224 sites, with the screened hybrid HSE06, r²SCAN with 1/ε∞ of exact exchange (DD-r²SCAN), the middle-range hybrid HISS and plain r²SCAN. Each has its own band edges and its own curves, along the line between the two charges' minima. A small v is a vacancy. HSE06's levels passed their lab check, missing 55 measured ones, mostly in Si, Ge and GaN, by 0.13 eV on average (10% of the gap), while HISS's and r²SCAN's failed it. HSE06's differences within a host missed by 0.14 eV, nearly their own mean size, its only three in oxides were about 0.4 eV too shallow, and no gate oxide or silicon nitride was checked."], "members": [{"member": "C_Al", "note": "Its own record has further notes. It's outside the gap in r²SCAN.", "DD-r²SCAN": 1.03, "HISS": 0.94}, {"member": "N_Al", "note": "Its own record has further notes.", "HISS": 1.62, "r²SCAN": 0.61}, {"member": "Na_Al", "note": "Its own record has further notes. It's outside the gap in r²SCAN.", "HISS": 0.59}, {"member": "P_Al", "note": "+1 is never the stable charge.", "DD-r²SCAN": 5.25, "HISS": 5.38, "r²SCAN": 4.05}, {"member": "K_Al", "note": "Its own record has further notes.", "DD-r²SCAN": 1.18, "HISS": 1.08}, {"member": "V_Al", "DD-r²SCAN": 1.64, "HISS": 1.36, "r²SCAN": 1.17}, {"member": "Cr_Al", "DD-r²SCAN": 0.34, "HISS": 0.17, "r²SCAN": 0.01}, {"member": "Mn_Al", "DD-r²SCAN": 0.97, "HISS": 0.82}, {"member": "As_Al", "note": "+1 is never the stable charge.", "DD-r²SCAN": 4.11, "HISS": 4.27, "r²SCAN": 2.84}, {"member": "Sr_Al", "note": "Its own record has further notes. It's outside the gap in r²SCAN.", "DD-r²SCAN": 0.78, "HISS": 0.68}, {"member": "Mo_Al", "DD-r²SCAN": 1.95, "HISS": 1.86, "r²SCAN": 1.17}, {"member": "Tc_Al", "DD-r²SCAN": 2.38, "HISS": 2.13, "r²SCAN": 1.51}, {"member": "Ru_Al", "DD-r²SCAN": 1.29, "HISS": 1.07}, {"member": "Pd_Al", "note": "It's outside the gap in r²SCAN.", "HISS": 0.39}, {"member": "Ta_Al", "DD-r²SCAN": 3.79, "HISS": 3.74, "r²SCAN": 2.85}, {"member": "W_Al", "DD-r²SCAN": 2.63, "HISS": 2.6, "r²SCAN": 1.77}, {"member": "Re_Al", "DD-r²SCAN": 2.87, "HISS": 2.7, "r²SCAN": 1.92}, {"member": "Os_Al", "note": "Its own record has further notes.", "DD-r²SCAN": 1.82, "HISS": 1.68, "r²SCAN": 0.96}, {"member": "Ir_Al", "HISS": 1.88, "r²SCAN": 1.13}, {"member": "Pt_Al", "DD-r²SCAN": 1.03, "HISS": 0.92}, {"member": "Au_Al", "note": "Its own record has further notes. It's outside the gap in r²SCAN.", "DD-r²SCAN": 0.35}]}, {"quantity": "the mean of the two charges' relaxation energies, in eV", "methods_and_checks": ["DFT, in supercells of 120 to 224 sites, with the screened hybrid HSE06, r²SCAN with 1/ε∞ of exact exchange (DD-r²SCAN), the middle-range hybrid HISS and plain r²SCAN. Each has its own band edges and its own curves, along the line between the two charges' minima. A small v is a vacancy. These missed their lab check: 20 in HSE06, mostly in GaN, were too large by 0.17 eV on average (53% of their mean), as an offset and not a factor, though changes within a host were good to 28%."], "members": [{"member": "C_Al", "note": "Its own record has further notes. HSE06's, DD-r²SCAN's, HISS's and r²SCAN's rest on an extended curve.", "HISS": 2.18}, {"member": "N_Al", "note": "Its own record has further notes.", "HISS": 2.24, "r²SCAN": 1.5}, {"member": "Na_Al", "note": "Its own record has further notes. In HSE06, DD-r²SCAN and HISS Na_Al(+1) changes its electronic state on the way to the conduction band, probably as its remaining hole hops to the carrier's atom.", "r²SCAN": 0.34}, {"member": "P_Al", "note": "+1 is never the stable charge. HSE06's, DD-r²SCAN's, HISS's and r²SCAN's rest on an extended curve.", "DD-r²SCAN": 1.77, "HISS": 1.77, "r²SCAN": 1.74}, {"member": "K_Al", "note": "Its own record has further notes. In HSE06, DD-r²SCAN, HISS and r²SCAN K_Al(+1) changes its electronic state on the way to the conduction band, probably as its remaining hole hops to the carrier's atom.", "DD-r²SCAN": 0.85, "HISS": 0.9}, {"member": "V_Al"}, {"member": "Cr_Al", "DD-r²SCAN": 0.76, "HISS": 0.82}, {"member": "Mn_Al", "HISS": 0.87, "r²SCAN": 0.76}, {"member": "As_Al", "note": "+1 is never the stable charge.", "DD-r²SCAN": 1.64, "HISS": 1.74, "r²SCAN": 1.32}, {"member": "Sr_Al", "note": "Its own record has further notes.", "DD-r²SCAN": 0.84, "HISS": 0.9}, {"member": "Mo_Al", "HISS": 0.85, "r²SCAN": 0.71}, {"member": "Tc_Al", "HISS": 0.76, "r²SCAN": 0.66}, {"member": "Ru_Al", "DD-r²SCAN": 0.64, "HISS": 0.68, "r²SCAN": 0.56}, {"member": "Pd_Al"}, {"member": "Ta_Al"}, {"member": "W_Al", "HISS": 0.87, "r²SCAN": 0.75}, {"member": "Re_Al", "DD-r²SCAN": 0.78}, {"member": "Os_Al", "note": "Its own record has further notes.", "DD-r²SCAN": 0.7}, {"member": "Ir_Al", "DD-r²SCAN": 0.79, "r²SCAN": 0.7}, {"member": "Pt_Al", "HISS": 0.71, "r²SCAN": 0.57}, {"member": "Au_Al", "note": "Its own record has further notes. r²SCAN's rests on an extended curve.", "r²SCAN": 0.5}]}, {"quantity": "the classical barrier to capturing an electron, in eV, where the level is in the gap and the curves give one under 2.5", "methods_and_checks": ["DFT, in supercells of 120 to 224 sites, with the screened hybrid HSE06, r²SCAN with 1/ε∞ of exact exchange (DD-r²SCAN), the middle-range hybrid HISS and plain r²SCAN. Each has its own band edges and its own curves, along the line between the two charges' minima. A small v is a vacancy. These missed their lab check: half of 16 in HSE06 were 0.12 to 2.3 eV where the measured activation energy is under 0.09, so a high one doesn't show that the real capture is slow."], "members": [{"member": "C_Al", "note": "Its own record has further notes. HSE06's is not found, as the level stops moving."}, {"member": "N_Al", "note": "Its own record has further notes. HSE06's is not found, as the level stops moving."}, {"member": "Na_Al", "note": "Its own record has further notes. HSE06's is over 2.5. In HSE06 Na_Al(+1) changes its electronic state on the way to the conduction band, probably as its remaining hole hops to the carrier's atom."}, {"member": "P_Al", "note": "+1 is never the stable charge. HSE06's, DD-r²SCAN's, HISS's and r²SCAN's rest on an extended curve.", "DD-r²SCAN": 0.0, "HISS": 0.01, "r²SCAN": 0.09}, {"member": "K_Al", "note": "Its own record has further notes. HSE06's is over 2.5. In HSE06 K_Al(+1) changes its electronic state on the way to the conduction band, probably as its remaining hole hops to the carrier's atom."}, {"member": "V_Al", "note": "HSE06's is over 2.5."}, {"member": "Cr_Al", "note": "HSE06's is over 2.5."}, {"member": "Mn_Al", "note": "HSE06's is over 2.5."}, {"member": "As_Al", "note": "+1 is never the stable charge. HSE06's and r²SCAN's rest on an extended curve."}, {"member": "Sr_Al", "note": "Its own record has further notes. HSE06's is not found, as the level stops moving. In HSE06 the carrier moves to other atoms on the way to the conduction band, and the curves follow it."}, {"member": "Mo_Al", "note": "HSE06's is over 2.5."}, {"member": "Tc_Al", "note": "HSE06's is over 2.5."}, {"member": "Ru_Al", "note": "HSE06's is over 2.5."}, {"member": "Pd_Al", "note": "HSE06's is over 2.5."}, {"member": "Ta_Al", "note": "HSE06's, DD-r²SCAN's, HISS's and r²SCAN's rest on an extended curve."}, {"member": "W_Al", "note": "HSE06's is over 2.5."}, {"member": "Re_Al", "note": "HSE06's and r²SCAN's rest on an extended curve."}, {"member": "Os_Al", "note": "Its own record has further notes. HSE06's is over 2.5."}, {"member": "Ir_Al", "note": "HSE06's is over 2.5."}, {"member": "Pt_Al", "note": "HSE06's is over 2.5."}, {"member": "Au_Al", "note": "Its own record has further notes. HSE06's is over 2.5."}]}, {"quantity": "the classical barrier to capturing a hole, in eV, where the level is in the gap and the curves give one under 2.5", "methods_and_checks": ["DFT, in supercells of 120 to 224 sites, with the screened hybrid HSE06, r²SCAN with 1/ε∞ of exact exchange (DD-r²SCAN), the middle-range hybrid HISS and plain r²SCAN. Each has its own band edges and its own curves, along the line between the two charges' minima. A small v is a vacancy. These missed their lab check: half of 16 in HSE06 were 0.12 to 2.3 eV where the measured activation energy is under 0.09, so a high one doesn't show that the real capture is slow."], "members": [{"member": "C_Al", "note": "Its own record has further notes."}, {"member": "N_Al", "note": "Its own record has further notes.", "HISS": 0.07, "r²SCAN": 0.01}, {"member": "Na_Al", "note": "Its own record has further notes.", "DD-r²SCAN": 0.0, "HISS": 0.01}, {"member": "P_Al", "note": "+1 is never the stable charge."}, {"member": "K_Al", "note": "Its own record has further notes.", "DD-r²SCAN": 0.04, "HISS": 0.01, "r²SCAN": 0.08}, {"member": "V_Al", "HISS": 0.07, "r²SCAN": 0.08}, {"member": "Cr_Al", "DD-r²SCAN": 0.06}, {"member": "Mn_Al", "DD-r²SCAN": 0.02, "HISS": 0.0, "r²SCAN": 0.01}, {"member": "As_Al", "note": "+1 is never the stable charge."}, {"member": "Sr_Al", "note": "Its own record has further notes.", "DD-r²SCAN": 0.0, "HISS": 0.01}, {"member": "Mo_Al", "note": "HSE06's, DD-r²SCAN's, HISS's and r²SCAN's rest on an extended curve.", "r²SCAN": 0.08}, {"member": "Tc_Al"}, {"member": "Ru_Al", "note": "HSE06's, DD-r²SCAN's and HISS's rest on an extended curve.", "HISS": 0.07, "r²SCAN": 0.0}, {"member": "Pd_Al", "DD-r²SCAN": 0.0, "HISS": 0.02}, {"member": "Ta_Al"}, {"member": "W_Al", "note": "HSE06's, DD-r²SCAN's, HISS's and r²SCAN's rest on an extended curve."}, {"member": "Re_Al"}, {"member": "Os_Al", "note": "Its own record has further notes. HSE06's, DD-r²SCAN's, HISS's and r²SCAN's rest on an extended curve.", "r²SCAN": 0.05}, {"member": "Ir_Al", "r²SCAN": 0.08}, {"member": "Pt_Al", "note": "HSE06's, DD-r²SCAN's and HISS's rest on an extended curve.", "DD-r²SCAN": 0.07, "HISS": 0.02, "r²SCAN": 0.04}, {"member": "Au_Al", "note": "Its own record has further notes.", "DD-r²SCAN": 0.03}]}]}